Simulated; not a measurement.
{"formula": "Li2GeO3", "space_group": "Cmc2_1", "property": "the elastic constants, and the bulk, shear and Young's moduli", "method": {"name": "small strains, starting from the crystal as relaxed in RPBE", "program": "our DFT code", "run_in": "RPBE", "as_run": ["Our DFT code strained the relaxed crystal, in RPBE."], "in_general": "The cell is strained slightly along each independent direction, its atoms are relaxed, and the elastic constants are read from the stresses, in the ground state's own method and magnetic order. The moduli are Hill's means for a dense polycrystal at 0 K. They say how a perfect crystal gives at first, and nothing of when it yields or breaks. Our DFT code, VASP or ABINIT gives the forces and stresses, and our own scripts fit the constants to them. Outside our DFT code they also relax the atoms, and they correct VASP's stress for its cutoff."}, "notes": ["Our DFT code strained the relaxed crystal, in RPBE."], "values": {"bulk_modulus_in_GPa": 61, "shear_modulus_in_GPa": 41, "Young's_modulus_in_GPa": 100}, "structure": {"cell": {"a": 9.823, "b": 5.618, "c": 5.004}, "sites": [["Li", "8b", 0.1759, 0.1549, 0], ["Ge", "4a", 0, 0.3232, 0.4845], ["O", "4a", 0, 0.3677, 0.8524], ["O", "8b", 0.1523, 0.1837, 0.3952]], "relaxed_in": "RPBE", "starting_structure": "a measured one from the Crystallography Open Database"}, "notes_on_the_results": {"notes": ["Elastic constants in GPa (atoms relaxed under strains of about 1%, x along a and y in the plane of a and b): C₁₁ = 119, C₁₂ = 33.8, C₁₃ = 35.0, C₂₂ = 106, C₂₃ = 33.9, C₃₃ = 118, C₄₄ = 49.2, C₅₅ = 40.4, C₆₆ = 34.7.", "A polycrystal, by Hill's mean: bulk modulus 60.9 GPa, shear modulus 40.7 GPa, Young's modulus 99.8 GPa, Poisson's ratio 0.23."]}, "run_times": {"this_calculation": ["Our DFT code, RPBE relaxation in a fixed cell for the elastic constants, 7 runs (12 atoms, 120 k-points): from 23 s (2 steps) to 2.0 min (6 steps) on 4 vCPUs (Intel Xeon), summing to 9.2 min."]}}